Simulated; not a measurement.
{"film": "amorphous In–Ga oxide (In:Ga = 1:1)", "defect": "an oxygen vacancy", "method": "Plane-wave PAW DFT in VASP 6.6.1, with the potentials In_d, Ga_d_GW, Zn, O and H, at 450 eV, in a periodic amorphous cell of about 72 metal atoms, made self-consistent at the one k-point (¼, ¼, ¼). Each run begins with a rough one in PBEsol, which in a charged cell gives a BRMIX warning, as it starts from neutral atoms. Every run is a single point at a structure that r²SCAN relaxed in our DFT code, in a cell that a learned potential had quenched. A defect's structure is a minimum from a search about one site. It needn't be the lowest there, nor its charge the stable one. The cell has one defect for about 100 O, and a uniform background cancels any charge. Its O are matched to the perfect film's by the least movement, which also names any vacant site, and a distance from the defect is from the nearest of that site and its H. r²SCAN and LAK are meta-GGAs, and HSE06 is a screened hybrid. A hyperfine coupling, as ESR or ENDOR sees it, is between the cell's one unpaired electron and a nucleus, with the atoms at rest, scalar relativity and no spin–orbit coupling. It has an isotropic (Fermi contact) part and a dipolar one, and its principal values include both. The core's polarisation is included for O, and left out for the metals. The nuclear g-factors are 5.586 for ¹H, −0.758 for ¹⁷O, 1.231 for ¹¹⁵In, 1.344 for ⁶⁹Ga and 0.350 for ⁶⁷Zn, from PySCF's table. An atom's spin is that within its own sphere, so the atoms' spins add up to less than one, and H's small sphere holds only about 37% of a neutral H atom's. The spread is the share of the atoms over which the spin lies, by the participation ratio of their spins' sizes. The pattern's standard deviation is that in field of all the ESR lines together, resolved splittings included, from the couplings of all the cell's In, Ga and H, taken as those isotopes, over all directions, at a g of 2 and in a much greater field. It isn't one line's width, and where one nucleus gives most of it, ESR may see separate lines. In, Ga and Zn count as bonded to O within 2.65, 2.35 and 2.5 Å, and to H within 2.45, 2.2 and 2.25, and H to O within 1.3.", "film's_making": "The film is modelled by 8 cubic, periodic and stoichiometric cells of 180 atoms, with no surface and no hydrogen of their own. A learned potential cooled each from a melt, at 10 K/ps from 1,900 to 700 K, at no pressure. r²SCAN relaxed the cells to zero pressure, though a cube keeps a shear stress of about 1 GPa, and aged them: it put a vacancy (neutral, and +2) or a proton at each O, or a hydride beside each metal atom, relaxed, undid that and relaxed again, and kept any form that was over 0.04 eV lower with no O–O or metal–metal bond. A wider search can still find lower ones. A sputtered or ALD film isn't made so, and its structure may differ.", "known_errors": "Such a form is almost never the stable one, and many sites have none. Of about 2,100, 99% lay over the mean of the two neighbouring charges in HSE06, and a neutral H atom by 1.7 to 3.2 eV. In eight small radicals in r²SCAN, each element's largest principal values were on average within 3% of those of PySCF with all electrons. In another, whose spin lies in a p orbital of O, r²SCAN's isotropic part there was 50% too large, and HSE06's 4%. At a Zn with spin in its d shell, the core's term that is left out can exceed the isotropic coupling. In six defects' cells in r²SCAN, four k-points moved the largest isotropic coupling by at most 3%, though in three the gap closed, so a larger cell, which wasn't tried, might not hold the electron so. LAK's and HSE06's values are at r²SCAN's structure, and would differ at their own. No second code has repeated a film.", "lab_check": "Against the largest principal values at ten nuclei, of interstitial Zn in ZnSe, H in CaF₂, muonium in MgO and the radicals ZnH, GaO and InO, HSE06's median miss was 5%, with eight within 30%, which passes our bars of 15% and three quarters. r²SCAN's was 5%, and LAK's 6%. But the only Ga and In among them, in GaO and InO, were 46 and 68% too small in HSE06, 30 and 44% in r²SCAN, and 10 and 12% in LAK. We found no measured coupling of a vacancy, or in a film.", "series": "Hyperfine couplings: oxygen vacancies in amorphous In–Ga oxide (In:Ga = 1:1)", "cell": {"name": "cell 5, site 125", "atoms_with_no_defect": "In36 Ga36 O108", "side_Å": 13.21, "film's_density_g/cm³": 6.02}, "charge": "+1", "metals_about_the_vacant_site_in_the_perfect_film": "InGa2", "electrons": "one more than O²⁻, OH⁻, H⁻ and H₂ need", "spin's_spread": {"r²SCAN": 0.046, "LAK": 0.045, "HSE06": 0.04}, "atom_with_the_most_spin_in_its_sphere": {"r²SCAN": "In 5", "LAK": "In 5", "HSE06": "In 5"}, "nuclei,_which_are_any_H_and_the_atoms_with_the_most_spin_or_contact_density": [{"nucleus": "¹¹⁵In of atom 5", "neighbours": "O at 2.03, 2.07 and 2.08 Å; nearest metal Ga at 2.93 Å", "from_the_defect_Å": 1.49, "in_the_perfect_film": "O at 2.08, 2.08, 2.08, 2.16 and 2.18 Å; nearest metal In at 3.30 Å", "moved_from_there_Å": 0.68, "spin_in_s,_p_and_d": {"r²SCAN": "0.076 0.089 0.011", "LAK": "0.080 0.097 0.008", "HSE06": "0.089 0.091 0.013"}, "isotropic_coupling_MHz": {"r²SCAN": 2316, "LAK": 2334, "HSE06": 2443}, "principal_values_MHz": {"r²SCAN": [2216, 2223, 2509], "LAK": [2230, 2236, 2537], "HSE06": [2334, 2341, 2652]}}, {"nucleus": "⁶⁹Ga of atom 48", "neighbours": "O at 1.78, 1.79 and 1.90 Å; nearest metal In at 2.93 Å", "from_the_defect_Å": 1.79, "in_the_perfect_film": "O at 1.79, 1.85, 1.85 and 1.89 Å; nearest metal Ga at 2.92 Å", "moved_from_there_Å": 0.06, "spin_in_s,_p_and_d": {"r²SCAN": "0.028 0.061 0.016", "LAK": "0.028 0.060 0.016", "HSE06": "0.029 0.064 0.017"}, "isotropic_coupling_MHz": {"r²SCAN": 523, "LAK": 510, "HSE06": 523}, "principal_values_MHz": {"r²SCAN": [476, 477, 616], "LAK": [459, 461, 610], "HSE06": [474, 475, 618]}}, {"nucleus": "¹⁷O of atom 165", "neighbours_(and_how_many_O_each_metal_has)": "Ga at 1.79 Å (3 O), In at 2.08 Å (6 O), In at 2.15 Å (5 O)", "from_the_defect_Å": 2.95, "in_the_perfect_film": "Ga at 1.79 Å (4 O), In at 2.08 Å (6 O), In at 2.14 Å (5 O)", "moved_from_there_Å": 0.13, "spin_in_s,_p_and_d": {"r²SCAN": "0.003 0.058 0.000", "LAK": "0.003 0.058 0.000", "HSE06": "0.003 0.055 0.000"}, "isotropic_coupling_MHz": {"r²SCAN": -20.6, "HSE06": -19.3}, "principal_values_MHz": {"r²SCAN": [-8.7, -9.1, -44.1], "LAK": [-11.8, -12.5, -45.6], "HSE06": [-7.8, -8.2, -41.9]}}, {"nucleus": "¹⁷O of atom 153", "neighbours_(and_how_many_O_each_metal_has)": "Ga at 1.95 Å (5 O), In at 2.03 Å (3 O), In at 2.17 Å (5 O)", "from_the_defect_Å": 2.75, "in_the_perfect_film": "Ga at 1.91 Å (5 O), In at 2.08 Å (5 O), In at 2.13 Å (5 O)", "moved_from_there_Å": 0.19, "spin_in_s,_p_and_d": {"r²SCAN": "0.003 0.054 0.000", "LAK": "0.004 0.057 0.000", "HSE06": "0.004 0.051 0.000"}, "isotropic_coupling_MHz": {"r²SCAN": -28.6, "LAK": -30.5, "HSE06": -27.2}, "principal_values_MHz": {"r²SCAN": [-16.9, -18.2, -50.7], "LAK": [-19.0, -20.3, -52.3], "HSE06": [-16.1, -17.0, -48.4]}}, {"nucleus": "¹¹⁵In of atom 9", "neighbours": "O at 2.07, 2.10, 2.10, 2.16 and 2.26 Å; nearest metal In at 3.17 Å", "from_the_defect_Å": 5.02, "in_the_perfect_film": "O at 2.10, 2.12, 2.13, 2.19, 2.22 and 2.45 Å; nearest metal Ga at 3.02 Å", "moved_from_there_Å": 0.19, "spin_in_s,_p_and_d": {"r²SCAN": "0.002 0.002 0.001", "LAK": "0.002 0.002 0.001", "HSE06": "0.002 0.002 0.001"}, "isotropic_coupling_MHz": {"r²SCAN": 50.3, "LAK": 44.6, "HSE06": 47.7}, "principal_values_MHz": {"r²SCAN": [46.8, 47.7, 56.4], "LAK": [41.1, 41.8, 50.8], "HSE06": [44.2, 44.9, 54.0]}}, {"nucleus": "¹¹⁵In of atom 23", "neighbours": "O at 2.12, 2.13, 2.14, 2.15 and 2.31 Å; nearest metal In at 3.43 Å", "from_the_defect_Å": 4.74, "in_the_perfect_film": "O at 2.05, 2.08, 2.11 and 2.13 Å; nearest metal Ga at 3.38 Å", "moved_from_there_Å": 0.37, "spin_in_s,_p_and_d": {"r²SCAN": "0.002 0.001 0.001", "LAK": "0.002 0.001 0.001", "HSE06": "0.002 0.001 0.001"}, "isotropic_coupling_MHz": {"r²SCAN": 48.0, "LAK": 39.9, "HSE06": 47.6}, "principal_values_MHz": {"r²SCAN": [45.9, 46.4, 51.7], "LAK": [37.8, 38.3, 43.7], "HSE06": [45.6, 45.9, 51.4]}}], "ESR_pattern's_standard_deviation_mT": {"whole": {"r²SCAN": 239.1, "LAK": 241.0, "HSE06": 252.1}, "without_the_nucleus_that_adds_most": {"r²SCAN": 22.9, "LAK": 22.1, "HSE06": 22.8}}, "run_times": ["r²SCAN single point with spin, and hyperfine couplings, in VASP (179 atoms): 2,152 s on 16 vCPUs (Intel Xeon).", "LAK single point with spin, and hyperfine couplings, in VASP (179 atoms): 1,712 s on 16 vCPUs (AMD EPYC).", "HSE06 single point with spin, and hyperfine couplings, in VASP (179 atoms): 2,459 s on 32 vCPUs (Intel Xeon)."]}